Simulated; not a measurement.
{"formula": "Zr4C3P", "space_group": "P6_3/mmc", "property": "optical response and colour of a metal", "method": {"name": "r²SCAN", "program": "dft", "known_error": "In our tests on 21 metals, its reflectance near 633 nm missed the measured one by 4 percentage points in the median, but by 19 to 28 in copper, TiN and AuAl₂, and in an earlier test by 38 in VN."}, "notes": ["The spectrum is that of independent particles, without local fields or spin–orbit coupling. The free electrons' damping isn't calculated, but taken as 0.1 eV. The transitions between bands are smeared by 0.1 eV, and their lifetimes, which would smooth peaks and dips, are left out.", "A reflectance is a flat surface's at normal incidence, and the colour is that of its mirror reflection in daylight. They and ε are means over polarisations. The film is free-standing and has that mean ε, and the sunlight is AM1.5G. The sphere is far smaller than the wavelength, and a value for a range is a mean over photon energy. The dip is the lowest clear local minimum from 390 to 750 nm, and its place is only rough.", "The lowest plasmon is taken as the first energy at which ε₁ rises through zero with an ε₂ under 2, or under 5 if that zero is sharp. The strongest peak of energy loss can lie far higher. Over 8 eV ε₁ often grazes zero, so the plasmon can be many eV wide, and another zero could have counted. Its energy hasn't been tested against measurement."], "values": {"unscreened_plasma_energy_of_free_electrons_eV": 3.71, "least_unscreened_plasma_energy_over_polarisations_eV": 1.52, "polarisation_of_plasmon_and_onset": "across c", "lowest_plasmon_eV": 19.77, "interband_onset_eV": null, "reflectance_percent": {"450 nm": 44, "550 nm": 43, "633 nm": 40, "650 nm": 40}, "permittivity_at_633_nm": {"ε1": 5.5, "ε2": 12}, "dip_in_reflectance": {"wavelength_nm": 650, "reflectance_percent": 40}, "interband_ε2": {"0.5 eV": 8.5, "0.75 eV": 9.5, "1 eV": 18, "1.25 eV": 26, "1.5 eV": 29, "2 eV": 12, "3 eV": 13, "5 eV": 9.4}, "colour_CIELAB": {"L*": 71, "a*": -1, "b*": -2, "C*": 2}, "sunlight_absorbed_by_an_opaque_piece_percent": 51, "daylight_through_a_10_nm_film_percent": 32, "width_of_hyperbolic_range_eV": 0.51, "absorption_of_a_small_sphere_in_water_um2_per_um3": {"400 to 700 nm": 14, "700 to 1350 nm": 5.8}, "mean_interband_ε2_from_800_to_2500_nm": 19}, "structure": {"cell": {"a": 3.405, "c": 22.988}, "sites": [["Zr", "4e", 0, 0, 0.1714], ["Zr", "4f", "1/3", "2/3", 0.057], ["C", "2a", 0, 0, 0], ["C", "4f", "1/3", "2/3", 0.6192], ["P", "2c", "1/3", "2/3", 0.25]], "relaxed_in": "r²SCAN", "starting_structure": "a calculated one from the Open Quantum Materials Database"}, "ground_state": {"method": "r²SCAN", "program": "dft", "energy_above_hull_meV_per_atom": 6, "magnetic_order": "none"}, "notes_on_the_results": {"notes": ["The free electrons' plasma energy is 3.71 eV (4.4 across c and 1.5 along c). The plasmon is given for light polarised across c, where the crystal conducts best. That polarisation's ε₁ first rises through zero at 0.94 eV, but with an ε₂ of 9.2 that is too damped to count as a plasmon. The lowest zero that is sharp, or has little loss, is the plasmon at 19.77 eV.", "Up to 8 eV, the mean ε₂ of the transitions between bands has a local peak of 30 at 1.4 eV. For light polarised across c, the ε₂ of the transitions between bands is already over 1 at 0.3 eV, the lowest energy that is looked at, so no onset is given. A clear window, in which it stays under 1 just above the plasmon, is looked for only where the plasmon lies under 5 eV.", "At 633 nm, depending on the polarisation, it reflects 38% across c and 45% along c, a contrast of 7 points.", "Between 0.5 and 5 eV, a small sphere of it in water absorbs with its most prominent peak at 0.90 eV, where its cross-section for each volume is 7.3 μm² per μm³ and ε is −2.5 + 9.1i for the polarisation that absorbs most. By 5 eV that cross-section has risen further, to 45. The sphere's plasmon needs ε₁ near −3.5 and a small ε₂.", "From 0.3 eV, the lowest energy that is looked at, to 0.81 eV the crystal is hyperbolic: ε₁ is negative for one polarisation and positive for another, and in both larger in size than ε₂. The loss matters least at 0.40 eV, where ε is −95 + 43i across c and 25 + 3.7i along c. Its upper end is set by the negative ε₁, and just beyond it ε is −8.9 + 9.6i across c."]}, "run_times": {"this_property": ["r²SCAN single point with independent-particle optics (16 atoms, 338 k-points, 177 bands, k·p interpolation between the k-points): 2.0 min on 4 vCPUs (AMD EPYC)."]}}